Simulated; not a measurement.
{"formula": "Sr3AsN", "space_group": "Pm-3m", "property": "effective masses", "method": {"name": "r²SCAN+rVV10 without spin–orbit coupling or phonons, as the bare bands' conductivity masses, averaged over each edge's carriers at 300 K", "program": "The DFT code and BoltzTraP2 26.3.1", "known_error": "In our tests against HSE06 with spin–orbit coupling, r²SCAN's mean masses were 8% off for the electrons of 12 semiconductors and 13% off for the holes of nine, which were mostly too light."}, "notes": ["The distance to the next band is the least at one k-point, among the states within 0.1 eV of the edge."], "caution": "The crystal's structure or ground state is in some doubt; see the notes after the results.", "values": {"electron_mass_mₑ": 0.36, "electron_density_of_states_mass_mₑ": 0.58, "effective_density_of_conduction_states_at_300_K_per_cm3": 1.1e+19, "conduction_bottom_at": "Γ", "distance_to_the_next_conduction_band_eV": 0.0, "hole_mass_mₑ": 0.52, "hole_density_of_states_mass_mₑ": 0.96, "effective_density_of_valence_states_at_300_K_per_cm3": 2.4e+19, "valence_top_at": "Γ", "distance_to_the_next_valence_band_eV": 0.0}, "structure": {"cell": {"a": 5.065}, "sites": [["Sr", "3c", 0, 0.5, 0.5], ["As", "1a", 0, 0, 0], ["N", "1b", 0.5, 0.5, 0.5]], "relaxed_in": "r²SCAN+rVV10", "starting_structure": "a calculated one from the Materials Project"}, "ground_state": {"method": "r²SCAN+rVV10", "program": "dft", "energy_above_hull_meV_per_atom": 27, "magnetic_order": "none"}, "notes_on_the_results": {"notes": ["Two bands meet at the conduction bottom, to within 5 meV.", "Three bands meet at the valence top, to within 5 meV.", "The remaining notes are on the crystal's structure and ground state.", "The crystal lies 27 meV per atom above another structure of this formula, one built by analogy with a form of Ca₃AsN, in space group Pnma.", "At its size, the gap in r²SCAN+rVV10 is typically 20 to 40% too narrow, by our tests, and can be under half the real one."]}, "run_times": {"this_property": ["r²SCAN+rVV10 single point with band energies, 4 runs (5 atoms, 256 k-points): from 7 s (bands at 28 k-points) to 7 s (bands at 48 k-points) on 4 vCPUs (AMD EPYC), summing to 28 s.", "r²SCAN+rVV10 single point with band energies, 2 runs (5 atoms, 256 k-points, bands at 320 k-points): 6 to 7 s each on 16 vCPUs (AMD EPYC).", "BoltzTraP2, band interpolation and Boltzmann transport (5 atoms, 6 bands, 173 irreducible k-points): 12 s on 4 vCPUs (AMD EPYC).", "Together these used 6.1 vCPU-minutes."]}}